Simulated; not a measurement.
{"formula": "RbCdIn2Cl5", "space_group": "I4/mcm", "property": "relaxed structure and formation energy", "method": {"name": "r²SCAN+rVV10", "program": "dft"}, "notes": ["A learned potential took the relaxation's first steps, and DFT finished it. No distortion of lower symmetry was looked for, except any that an order of spins or orbitals brings, so the crystal may be unstable against one.", "The hull is built from a list of measured and predicted phases of these elements, in the same method. Most of those were relaxed by a learned potential and then loosely by DFT, which in a few left the potential's cell as it was.", "A label such as Cl1 counts that element's sites, in the structure's order.", "The formation energy is relative to bcc Rb, hcp Cd, fcc In and Cl₂ molecules.", "Our list of phases has no other structure of this formula, so none was compared.", "The gap of a halide in r²SCAN+rVV10 is typically 25 to 35% too narrow, by our tests."], "values": {"formation_energy_eV_per_atom": -1.421, "energy_above_hull_meV_per_atom": 44, "cohesive_energy_eV_per_atom": 2.98, "band_gap_eV": 1.93, "gap_is_direct": true, "least_direct_gap_eV": 1.93, "density_g_per_cm3": 3.99, "volume_Å3_per_atom": 27.99, "magnetic_order": "none", "dimensions_of_bonding": 3, "is_polar": false, "nearest_neighbours_Å": {"Cd–Cl": 2.48, "In–Cl": 3.05, "Rb–Cl": 3.37}, "neighbours": {"Rb": "10 Cl (8 at 3.37 and 2 at 3.87 Å)", "Cd": "4 Cl at 2.48 Å [CdCl₄ tetrahedron, angles 103 to 113°]", "In": "8 Cl (2 at 3.05, 2 at 3.07 and 4 at 3.51 Å) and 1 In at 3.53 Å", "Cl1": "4 In at 3.05 Å and 2 Rb at 3.87 Å", "Cl2": "1 Cd at 2.48 Å, 3 In (1 at 3.07 and 2 at 3.51 Å) and 2 Rb at 3.37 Å"}, "lowest_mixture_of_other_formulas": [{"formula": "RbCdCl3", "space_group": "Pnma", "share_of_atoms": 0.556, "formation_energy_eV_per_atom": -1.829, "structure_is_from": "the Materials Project"}, {"formula": "In7Cl9", "space_group": "Pa-3", "share_of_atoms": 0.395, "formation_energy_eV_per_atom": -1.137, "structure_is_from": "the Materials Project"}, {"formula": "In", "share_of_atoms": 0.049}], "energy_above_that_mixture_meV_per_atom": 44}, "structure": {"cell": {"a": 8.071, "c": 15.469}, "sites": [["Rb", "4a", 0, 0, 0.25], ["Cd", "4b", 0, 0.5, 0.25], ["In", "8h", 0.1545, 0.6545, 0], ["Cl", "4c", 0, 0, 0], ["Cl", "16l", 0.1702, 0.6702, 0.3495]], "relaxed_in": "r²SCAN+rVV10", "before_relaxation": {"source": "a calculated one from the Alexandria database", "space_group": "I4/mcm", "cell": {"a": 8.43, "c": 15.685}, "sites": [["Rb", "4a", 0, 0, 0.25], ["Cd", "4b", 0, 0.5, 0.25], ["In", "8h", 0.1663, 0.6663, 0], ["Cl", "4c", 0, 0, 0], ["Cl", "16l", 0.1639, 0.6639, 0.3494]]}}, "notes_on_the_results": {"notes": ["Through its 4 Cl, Cd shares edges with 4 In, and corners with 4 In. Through its 8 Cl, In shares faces with 5 In, edges with 2 Cd, and corners with 2 Cd and 2 In. That count leaves out Rb.", "No moments survive from a start with parallel spins.", "The band gap is direct, at the zone-boundary point k = (0, 0, 1). Here k is in the reciprocal axes of the conventional cell."], "on_the_method": {"known_error": "On compounds with a large volume per atom in our tests, it missed measured formation enthalpies by 0.06 eV per atom and volumes by 1.7% on average. Its competing phases and elements may have used any of our builds. Put on one zero, their energies agreed within 0.13 meV per atom in nine of ten, but about one magnetic run in fifty ended in another state."}}, "run_times": {"relaxation_and_ground_state": ["The learned potential PET-MAD, first guess at the structure, which DFT may not use (18 atoms): 10 s on 4 vCPUs (AMD EPYC).", "r²SCAN+rVV10 single point (18 atoms, 16 k-points, spin-polarised): 17 s on 4 vCPUs (Intel Xeon).", "r²SCAN+rVV10 relaxation (18 atoms, 16 k-points, 7 steps): 28 s on 4 vCPUs (Intel Xeon).", "r²SCAN+rVV10 relaxation (18 atoms, 75 k-points, 2 steps): 4 s on 16 vCPUs (AMD EPYC).", "r²SCAN+rVV10 single point with band energies (18 atoms, 16 k-points, bands at 38 k-points): 14 s on 16 vCPUs (Intel Xeon).", "r²SCAN+rVV10 single point with band energies (18 atoms, 16 k-points, bands at 11 k-points): 17 s on 4 vCPUs (Intel Xeon).", "Together these used 9.6 vCPU-minutes."]}}